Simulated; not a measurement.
{"formula": "Mg3ZnO4", "space_group": "Cm", "property": "point defect", "of": {"defect": "Zn on Mg's site", "site": ["Mg", "2a", 0.498, 0, 0.5028]}, "method": {"name": "HSE06 supercell at one k-point, with the atoms held where r²SCAN left them after a search in PBEsol, and corrected for its size", "program": "VASP 6.6.1, with our DFT code for the band gap and the permittivities, and pydefect 0.10.1 for the correction", "known_error": "This sort of defect wasn't checked systematically, but donors' levels deeper than 0.1 eV were 0.3 eV from measured ones on average, and anion vacancies' 0.5 eV."}, "notes": ["An electron that might trap itself beside it wasn't sought.", "The remaining notes are on the crystal's structure and ground state.", "The gap in r²SCAN is typically 20 to 30% too narrow, by our tests."], "caution": "Some of these results are doubtful; see the notes after them.", "structure": {"cell": {"a": 11.656, "b": 3.274, "c": 5.655, "beta": 119}, "sites": [["Mg", "2a", 0, 0, 0], ["Mg", "2a", 0.2488, 0, 0.915], ["Mg", "2a", 0.498, 0, 0.5028], ["Zn", "2a", 0.7461, 0, 0.4172], ["O", "2a", 0.0554, 0, 0.723], ["O", "2a", 0.3032, 0, 0.3046], ["O", "2a", 0.5503, 0, 0.2197], ["O", "2a", 0.8053, 0, 0.8086]], "relaxed_in": "r²SCAN", "starting_structure": "an ordered model of a disordered alloy, made by putting other elements into a structure from the Materials Project or the Crystallography Open Database and relaxing it with the learned potential PET-OMat"}, "values": {"stable_charges": null, "transition_levels": null}, "ground_state": {"method": "r²SCAN", "program": "our DFT code", "energy_above_hull_meV_per_atom": 82, "magnetic_order": "none"}, "notes_on_the_results": {"notes": ["Charges from +2 to −2 were calculated, in a supercell of 72 atoms whose images lie 9.8 Å apart. There, at one mean-value k-point, away from Γ, VASP relaxed 17 defect structures with PBEsol, and then, with r²SCAN, the best at each charge that the defect held. A relaxation stops, often at its first step in the second functional, once it is predicted to gain under 4 meV more in the first or 8 meV in the second, and that gain is counted. One that runs out of steps may have up to 50 meV left. The size correction (after Kumagai and Oba) uses a static permittivity of 5.9 to 7.2 by axis. Of three sites it is on the one that is lowest at a charge of 0, by 0.00 and 0.01 eV in PBEsol. Its other charges were started only there, and on another site its levels may differ.", "VASP then ran HSE06 on two of the defect's structures and on the perfect cell, with the atoms held. Those are the states that were stable in r²SCAN or might become so, and the hybrid hasn't tested any other charge. The valence-band top is the perfect cell's highest level, moved by r²SCAN's step from its k-point to the true top, and the gap of 4.3 eV is HSE06's by our DFT code.", "Its levels in HSE06 aren't settled, since the study in r²SCAN, with self-interaction taken out, traps a hole on it, and the hybrid binds it less than that study does, and by under 0.6 eV if at all, on a structure from that study.", "Counting from the valence-band top, the study from r²SCAN's energies, in the same gap, has (+1/0) at 0.40 eV. That study's energy at a charge of +1 isn't plain r²SCAN's, whose self-interaction tends to spread a carrier. The trapped hole's energy is taken from its orbital, as calculated in the same structure without that carrier. Not all of that study's levels are settled.", "These further numbers aren't settled. By HSE06's own states, at +1 and 0, (+1/0) lies 0.15 eV inside the valence band, and the charge is 0 throughout the gap.", "The remaining notes are on the crystal's structure and ground state.", "Another structure of this formula, one from the Materials Project in space group Pm-3m, lies 60 meV per atom below the crystal."]}, "run_times": {"this_property": ["Our DFT code, r²SCAN single point (8 atoms, 96 k-points): 5 s on 4 vCPUs (AMD EPYC).", "Our DFT code, HSE06 single point (8 atoms, 48 k-points): 14 s on 16 vCPUs (AMD EPYC).", "Our DFT code, r²SCAN single point with band energies (8 atoms, 225 k-points, bands at 4 k-points): 7 s on 4 vCPUs (AMD EPYC).", "Our DFT code, r²SCAN DFPT Γ-point phonons, permittivity and Born charges with their ground state (8 atoms, 96 k-points, further k-points of its own for the field's response): 18 s on 16 vCPUs (Intel Xeon).", "pydefect, finite-size charge corrections, 19 runs: 2 to 3 s each on 4 vCPUs, summing to 47 s.", "Its runs, timed or not, include those on the perfect crystal, and the semilocal search for the defect's structures."]}}